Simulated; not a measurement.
{"formula": "BaYb2CuO5", "space_group": "Pnma", "property": "a calculation that gave no result", "of": {"calculation": "an absorption spectrum", "settings": {"gap": "HSE06", "wavelength": 589, "thickness": 500}}, "method": {"name": "an absorption spectrum, for the crystal as relaxed in r²SCAN", "program": "dft"}, "notes": ["The remaining notes are on the crystal's structure and ground state.", "r²SCAN binds trivalent Yb too weakly, by about 0.6 eV for each Yb atom beyond its usual error, and divalent YbCl₂ by 0.4, in our tests against measurement. It also puts Yb's filled 4f levels too high, which narrows the gap of a compound of divalent Yb or closes it.", "Beside the open 4f shell of trivalent Ce, Eu or Yb, the gap in r²SCAN usually opens at the 4f levels, and was 4 to 8 times too narrow in our tests on five oxides.", "r²SCAN can choose the wrong magnetic order, or give one to a crystal that really has none."], "caution": "The crystal's structure or ground state is in some doubt; see the notes after the results.", "structure": {"cell": {"a": 12.027, "b": 5.596, "c": 7.081}, "sites": [["Ba", "4c", 0.0959, 0.25, 0.0689], ["Yb", "4c", 0.213, 0.25, 0.6152], ["Yb", "4c", 0.4264, 0.25, 0.8961], ["Cu", "4c", 0.3391, 0.25, 0.2819], ["O", "4c", 0.399, 0.25, 0.5837], ["O", "8d", 0.0682, 0.5052, 0.663], ["O", "8d", 0.2284, 0.0035, 0.3575]], "relaxed_in": "r²SCAN", "starting_structure": "a measured one from the Crystallography Open Database"}, "ground_state": {"method": "r²SCAN", "program": "dft", "energy_above_hull_meV_per_atom": 0, "magnetic_order": "antiferromagnetic", "kind_of_order_is_decided_in_this_method": false}, "notes_on_the_results": {"notes": ["The electrons settled in another state when the spectrum was calculated.", "The remaining notes are on the crystal's structure and ground state.", "The magnetic order is undecided, since the lowest states are too close to rank with confidence.", "The ground state's band edges weren't searched for again with spin–orbit coupling, so its gap with that may be too wide."]}, "run_times": {"this_calculation": ["r²SCAN single point with independent-particle optics, with its SCF unconverged, 2 runs (36 atoms, 80 k-points, spin-polarised): 9.9 min (1 k-point for the optics, 101 empty bands) and 12 min (164 empty bands) on 16 vCPUs (AMD EPYC).", "r²SCAN single point with independent-particle optics (36 atoms, 80 k-points, 1 k-point for the optics, 101 empty bands, spin-polarised): 19 min on 32 vCPUs (Intel Xeon).", "Together these used 16 vCPU-hours."]}}